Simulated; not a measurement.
{"capacitor": "A film of tetragonal (P4mm) PbZr₀.₅Ti₀.₅O₃ (001), 17 cation planes thick, ending in PbO, at the polar bulk's lattice, between Au(001) electrodes", "model": "It's a periodic stack at 0 K, which starts as one domain with abrupt, coherent interfaces, though the search may move their outermost anions. One slab of the electrode joins the film's top to the next image's bottom, which shorts the capacitor. The cell's area is 31.8 Å², each plane has 2 of the film's cations, and the electrodes are strained onto it. The alloy is one ordered arrangement, with the same composition in every layer, so its gap can differ from a random alloy's. All but three planes at each face of the film move sideways as one, so in its middle the octahedra can't tilt, nor the film polarise in its plane. Each electrode is centred on the fourfold axis of a simple perovskite's cell, and the stack is held to whatever symmetry it has.", "method": "Plane-wave PAW DFT in VASP 6.6.1 at 520 eV, with 3 irreducible k-points, Gaussian smearing of 0.15 eV and no spin. For each face the learned potential PET-MAD proposed structures, from the registries that keep a simple perovskite's fourfold axis, at one orientation of the electrode. Where it found several low ones, they were ranked by three DFT steps each, in a film of 9 cation planes whose middle was held as in the bulk. The whole stack's atoms and its third cell vector were then relaxed in r²SCAN+rVV10, with PET-MAD proposing the steps. Every other method is a single point on that structure. A barrier is the distance from the Fermi level to the film's band edge, extrapolated to its outermost cations along the straight line of the electrostatic potential at its middle's atoms, whose slope is the field. In a polar (001) fluorite that line is fitted with a tail from each face, which falls to 31% a plane, so its field is the one that the middle would have without the faces' distortions. r²SCAN+rVV10's edges are those of a crystal that repeats the film's middle, on a Γ-centred mesh and without spin–orbit coupling. Each other method's edges are those, moved by its difference from r²SCAN+rVV10 in the bulk. r²SCAN+rVV10, PBEsol, LDA and RPBE, whose gaps are too small, are each self-consistent in the whole stack, as is TASK, whose gap is wider. The values with HSE06's edges keep r²SCAN+rVV10's potential and Fermi level in the stack. HSE06's shift of the bulk's edges is calculated with the PAW file Pb_d, and everything else with Pb_d_GW. The polarisation is the Berry phase of the crystal that repeats the middle, and the displacement field adds the electrons' response to the film's field, by PBEsol's optical permittivity. A layer's offset is null where it lacks a fifth or more of the bulk's anions. A contact is a pair within 1.2 times the sum of its covalent radii, and isn't a bond where anions lie between two metals.", "known_errors": "These ideal interfaces miss our marks against measured ones, which are rough, oxidised and full of defects. Our 52 barriers with HSE06's edges are a mean of 0.6 eV (28%) off, counting three that we couldn't calculate as wholly wrong, and their changes between electrodes 0.47 eV (94%), with 71% of signs right. In GaN the Fermi level always came out too near the valence band, by up to 1.2 eV. In our own tests, HSE06 in the whole stack differed from its edges alone by a mean of 0.15 eV, and by up to 0.7 (25%). An electrode twice as thick moved two stacks' barriers by up to 0.07 eV (3%), and Quantum ESPRESSO matched VASP's PBEsol barriers to a mean of 0.01 eV (under 1%). The barriers' changes on switching also miss our mark. Eight are a mean of 0.7 eV (130%) from measured ones, which is worse than guessing no change. SrRuO₃'s screening length on BaTiO₃ is 2.1 and 3.4 times two measured ones. An electrode twice as thick moved two stacks' changes by 0.05 eV (14 and 10%). Faces of nearly the same energy can have very different barriers, and the search can miss a lower one. Between HfO₂, Hf₀.₅Zr₀.₅O₂ and ZrO₂ on one electrode, beyond the usual shift between those films, 30% of the barriers differed by over 0.25 eV (14% of their mean), and the worst by 2.5 eV, which can reverse the change on switching. So such a difference may come from the face that was found, and not from the film or electrode.", "numerical_checks": "The relaxation took 19 DFT points, and left a largest force of 0.038 eV/Å. A single point with spin ended with no moment over 0.05 µB. A finer k-mesh moves PBEsol's barriers by up to 0.086 eV (3.6% of its gap), and the voltage across the film from -1.088 to -1.075 V (by 1%).", "the_film's_bulk": {"lattice": "stress-free", "atoms_in_its_cell": 10, "that_cell's_r²SCAN+rVV10_edges_A": [5.64, 5.64, 4.257], "angles_deg": [90.0, 90.0, 90.0], "gaps_eV": {"r²SCAN+rVV10": 2.8, "PBEsol": 2.39, "LDA": 2.34, "RPBE": 2.49, "TASK": 3.41, "HSE06": 3.51}, "the_polar_phase's_r²SCAN+rVV10_polarisation_across_the_film_uC_per_cm2": 84.5, "its_PBEsol_optical_permittivity": 6.25}, "the_electrodes": {"crystal": "fcc Au", "face": "Au(001)", "r²SCAN+rVV10_bulk_a_b_c_A": [4.112, 4.112, 4.112], "principal_strains_to_fit_the_film_percent": [-3.0, -3.0], "atomic_planes": 5, "atoms_in_its_first_plane": {"Au": 4}}, "on_switching": {"about": "The downward state is the upward one inverted. Each electrode keeps one registry in both polarities, but its bonding can change. Symmetry holds its faces, which may be at a saddle point. The effective screening length is ε₀ times the barrier's change over the displacement field's, and is negative where that bonding outweighs the imperfect screening.", "either_electrode": {"electron_barrier_with_the_polarisation_pointing_away_less_towards_it_eV": {"r²SCAN+rVV10": 1.17, "PBEsol": 1.09, "LDA": 1.1, "RPBE": 1.13, "TASK": 1.36, "the_methods_agree_in_sign": "yes", "PBEsol_on_a_finer_k-mesh": 1.08}, "r²SCAN+rVV10_effective_screening_length_A": 0.071}}, "polarised_upwards": {"outcome": "It stays polar, with 89% of the bulk's polarisation across its middle.", "between_the_outermost_cation_planes_A": 33.59, "barriers_at_the_bottom_and_top_eV": {"HSE06's edges on r²SCAN+rVV10's line-up": {"for_electrons": [2.51, 1.35], "for_holes": [1.02, 2.19]}, "r²SCAN+rVV10": {"for_electrons": [2.21, 1.04], "for_holes": [0.62, 1.78]}, "PBEsol": {"for_electrons": [1.93, 0.84], "for_holes": [0.49, 1.57]}, "LDA": {"for_electrons": [1.88, 0.78], "for_holes": [0.48, 1.58]}, "RPBE": {"for_electrons": [1.99, 0.86], "for_holes": [0.52, 1.65]}, "TASK": {"for_electrons": [2.58, 1.22], "for_holes": [0.84, 2.21]}, "PBEsol_on_a_finer_k-mesh": {"for_electrons": [1.84, 0.77], "for_holes": [0.57, 1.65]}}, "upward_field_in_the_film_MV_per_cm": {"r²SCAN+rVV10": -3.5, "PBEsol": -3.2, "LDA": -3.3, "RPBE": -3.3, "TASK": -4.1}, "r²SCAN+rVV10_in_the_middle": {"upward_polarisation_of_its_structure_at_no_field_uC_per_cm2": 74.9, "upward_displacement_field_uC_per_cm2": 73.0, "strain_across_the_film_percent": -1.1}, "r²SCAN+rVV10_cation_planes_from_the_bottom": {"height_A": [0.0, 1.85, 4.16, 6.07, 8.37, 10.29, 12.59, 14.5, 16.8, 18.71, 21.01, 22.92, 25.22, 27.13, 29.42, 31.34, 33.59], "cations'_offset_above_their_layer's_anions_A": [0.45, 0.27, 0.42, 0.31, 0.42, 0.31, 0.41, 0.31, 0.41, 0.31, 0.41, 0.31, 0.41, 0.31, 0.4, 0.32, 0.36], "that_offset_in_the_bulk_A": [0.48, 0.36, 0.48, 0.36, 0.48, 0.36, 0.48, 0.36, 0.48, 0.36, 0.48, 0.36, 0.48, 0.36, 0.48, 0.36, 0.48], "states_at_the_Fermi_level_per_eV_and_cation": [0.0089, 0.0073, 0.00037, 0.00046, 1.2e-05, 3.1e-05, 6.4e-07, 2.4e-06, 1e-07, 1.4e-06, 7.6e-07, 2e-05, 3.4e-05, 0.00057, 0.0023, 0.014, 0.074], "cations'_mean_Bader_charge_e": [1.4, 2.47, 1.4, 2.47, 1.4, 2.47, 1.4, 2.47, 1.4, 2.47, 1.4, 2.47, 1.4, 2.47, 1.4, 2.46, 1.16]}, "r²SCAN+rVV10_interfaces": {"bottom": {"outermost_cations_to_the_electrode's_first_plane_A": 2.69, "that_plane's_buckling_A": 0.27, "outermost_non-metals'_heights_beyond_those_cations_A": {"O": [0.4, 0.5]}, "contacts_from_the_film_to_the_electrode": [{"pair": "O–Au", "per_nm2": 6.3, "shortest_and_mean_A": [2.07, 2.11]}, {"pair": "Pb–Au", "per_nm2": 6.3, "shortest_and_mean_A": [2.82, 2.82]}], "Bader_charge_of_the_electrode's_nearer_half_e_per_nm2": 1.02, "outermost_non-metals'_mean_Bader_charges_e": {"O": -1.13}, "search": "PET-MAD relaxed 8 structures, and DFT tried 2. In J/m² over the chosen one, as the mean of both polarities, they had 0.00, 0.13 in r²SCAN+rVV10, roughly, and 0.00, 0.09 on PET-MAD."}, "top": {"outermost_cations_to_the_electrode's_first_plane_A": 2.66, "that_plane's_buckling_A": 0.14, "outermost_non-metals'_heights_beyond_those_cations_A": {"O": [-0.45, -0.27]}, "contacts_from_the_film_to_the_electrode": [{"pair": "Pb–Au", "per_nm2": 6.3, "shortest_and_mean_A": [2.72, 2.72]}], "Bader_charge_of_the_electrode's_nearer_half_e_per_nm2": -1.67, "outermost_non-metals'_mean_Bader_charges_e": {"O": -1.22}, "search": "PET-MAD relaxed 8 structures, and DFT tried 2. In J/m² over the chosen one, as the mean of both polarities, they had 0.00, 0.13 in r²SCAN+rVV10, roughly, and 0.00, 0.09 on PET-MAD."}}, "r²SCAN+rVV10_structure": {"formula": "O50Pb18Ti8Zr8Au20", "cell_A": [[5.64, 0.0, 0.0], [0.0, 5.64, 0.0], [0.0, 0.0, 47.493]], "only_these_atoms_are_printed": "those from 0.7 Å inside the outermost cations' planes to 3.7 Å outside", "atoms_x_y_z_A": "Au 2.82 2.82 -2.82; Au 0.00 0.00 -2.82; Au 0.00 2.82 -2.57; Au 2.82 0.00 -2.55; O 0.00 2.82 -0.50; O 2.82 0.00 -0.40; Pb 0.00 0.00 0.00; Pb 2.82 2.82 0.00; O 0.00 2.82 33.14; O 2.82 0.00 33.32; Pb 0.00 0.00 33.59; Pb 2.82 2.82 33.59; Au 0.00 2.82 36.17; Au 2.82 0.00 36.22; Au 2.82 2.82 36.31; Au 0.00 0.00 36.31"}}, "run_times": ["r²SCAN+rVV10 relaxation of the film's bulk crystal in VASP (10 atoms): 1,257 s on 32 vCPUs (AMD EPYC).", "r²SCAN+rVV10, PBEsol, LDA, RPBE, TASK band edges of the film's bulk crystal in VASP (10 atoms): 85 s on 32 vCPUs (Intel Xeon).", "r²SCAN+rVV10, HSE06 band edges of the film's bulk crystal in VASP (10 atoms): 693 s on 32 vCPUs (Intel Xeon).", "r²SCAN+rVV10 Berry phases and PBEsol optical permittivity of the film's bulk crystal in VASP (10 atoms): 936 s on 32 vCPUs (AMD EPYC).", "r²SCAN+rVV10 relaxation of an electrode's bulk crystal in VASP (4 atoms): 206 s on 16 vCPUs (AMD EPYC).", "search for an interface's structure with the learned potential PET-MAD, 2 runs (54 atoms): 43 to 44 s each on 8 vCPUs (AMD EPYC).", "first relaxation of a capacitor with the learned potential PET-MAD, 3 runs (64 to 104 atoms): 12 to 25 s each on 8 vCPUs (AMD EPYC, Intel Xeon).", "r²SCAN+rVV10 relaxation of a capacitor in VASP, with steps from PET-MAD, 5 runs (64 to 104 atoms): 1,468 to 7,093 s each on 32 vCPUs (AMD EPYC).", "r²SCAN+rVV10 single point of a capacitor in VASP, with Bader charges by critic2 (104 atoms): 873 s on 32 vCPUs (AMD EPYC).", "PBEsol, LDA, RPBE single points of a capacitor in VASP (104 atoms): 989 s on 32 vCPUs (AMD EPYC).", "PBEsol single point of a capacitor in VASP (104 atoms): 1,146 s on 32 vCPUs (AMD EPYC).", "r²SCAN+rVV10 single point of a capacitor with spin in VASP (104 atoms): 3,743 s on 32 vCPUs (AMD EPYC).", "TASK single point of a capacitor in VASP (104 atoms): 965 s on 32 vCPUs (Intel Xeon).", "r²SCAN+rVV10 band edges and Berry phase of a crystal that repeats the film's middle in VASP (10 atoms): 116 s on 32 vCPUs (AMD EPYC)."]}